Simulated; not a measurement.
{"formula": "BaCaZrSnO6", "space_group": "F-43m", "property": "Mössbauer parameters", "of": {"nucleus": "119Sn"}, "method": {"name": "r²SCAN", "program": "dft", "known_error": "In our tests its isomer shifts missed 27 measured ones by 0.12 mm/s on average, and its splittings were typically a quarter off, and too large for tin(II)."}, "notes": ["The parameters are for atoms at rest. Velocities are for the γ ray of 23.87 keV.", "The isomer shift is against CaSnO₃ or SnO₂, from the density at the nucleus by a straight line that is fitted to the measured shifts of 27 sites. How well it ranks similar crystals hasn't been tested.", "The values leave out spin–orbit coupling.", "The remaining notes are on the crystal's structure and ground state.", "The gap in r²SCAN is typically 20 to 30% too narrow, by our tests."], "structure": {"cell": {"a": 8.233}, "sites": [["Ba", "4a", 0, 0, 0], ["Ca", "4b", 0.5, 0.5, 0.5], ["Zr", "4c", 0.25, 0.25, 0.25], ["Sn", "4d", 0.75, 0.75, 0.75], ["O", "24g", 0.5018, 0.25, 0.25]], "relaxed_in": "r²SCAN", "starting_structure": "a calculated one from the Alexandria database"}, "values": {"sites": {"Sn": {"isomer_shift_mm_per_s": 0.0, "quadrupole_splitting_mm_per_s": 0}}}, "ground_state": {"method": "r²SCAN", "program": "dft", "energy_above_hull_meV_per_atom": 93, "magnetic_order": "none"}, "notes_on_the_results": {"notes": ["By Löwdin's projections, Sn's valence shell holds 0.76 s and 1.54 p electrons. These counts move charge from anions to cations, so they compare only between sites with like neighbours, and to about 0.03 electron. In a few test crystals an s electron was worth about +3.6 mm/s of shift, and a p electron −0.4."]}, "run_times": {"this_property": ["r²SCAN single point with electric field gradients (10 atoms, 7×7×7 k-mesh): 8 s on 4 vCPUs (AMD EPYC).", "r²SCAN single point (10 atoms, 7×7×7 k-mesh): 8 s on 4 vCPUs (AMD EPYC).", "Together these used 64 vCPU-seconds."]}}